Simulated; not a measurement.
{"film": "amorphous In–Ga oxide (In:Ga = 1:5)", "defect": "two H in an oxygen vacancy", "method": "Plane-wave PAW DFT in VASP 6.6.1, with the potentials In_d, Ga_d_GW, Zn, O and H, at 450 eV, in a periodic amorphous cell of about 72 metal atoms, made self-consistent at the one k-point (¼, ¼, ¼). Each run begins with a rough one in PBEsol, which in a charged cell gives a BRMIX warning, as it starts from neutral atoms. Every run is a single point at a structure that r²SCAN relaxed in our DFT code, in a cell that a learned potential had quenched. A defect's structure is a minimum from a search about one site. It needn't be the lowest there, nor its charge the stable one. The cell has one defect for about 100 O, and a uniform background cancels any charge. Its O are matched to the perfect film's by the least movement, which also names any vacant site, and a distance from the defect is from the nearest of that site and its H. r²SCAN and LAK are meta-GGAs, and HSE06 is a screened hybrid. A quadrupole coupling, as NMR sees it, is C_Q = eQV_zz/h, where V_zz is the largest principal value in size of the electric field gradient at the nucleus, with the atoms at rest and no spin. η is that tensor's asymmetry, from 0 to 1, and near 1 the sign of C_Q means little. Q is 2.85783 for ²H, −25.58 for ¹⁷O, 772 for ¹¹⁵In, 107 for ⁷¹Ga and 122 for ⁶⁷Zn, in mb (Pyykkö, Mol. Phys. 116, 1328, 2018), the last good to 8%. The cores are frozen, so their polarisation is left out. The atoms described are any H, any hydroxyl's O, the nearest metal to any H on metal and, where electrons are trapped, the nearby metal or pair of metals whose spheres gain most s electrons in r²SCAN. Beside an H, those must also match the metals that hold the electrons in our DFT code. If that leaves no O or no metal, the most changed one is added, which is that within 4 Å whose 1s level the defect moves most, up or down. In, Ga and Zn count as bonded to O within 2.65, 2.35 and 2.5 Å, and to H within 2.45, 2.2 and 2.25, and H to O within 1.3.", "film's_making": "The film is modelled by 8 cubic, periodic and stoichiometric cells of 180 atoms, with no surface and no hydrogen of their own. A learned potential cooled each from a melt, at 10 K/ps from 1,900 to 700 K, at no pressure. r²SCAN relaxed the cells to zero pressure, though a cube keeps a shear stress of about 1 GPa, and aged them: it put a vacancy (neutral, and +2) or a proton at each O, or a hydride beside each metal atom, relaxed, undid that and relaxed again, and kept any form that was over 0.04 eV lower with no O–O or metal–metal bond. A wider search can still find lower ones. A sputtered or ALD film isn't made so, and its structure may differ.", "known_errors": "Against PySCF's r²SCAN with all electrons in 11 small molecules, the gradients at In, Ga and Zn were on average 10 to 12% too small with the usual potentials, and 2 to 4% with semicore ones, which free the next s and p shells. With either they were about 4% too small at O, and 3% too large at H. In four cells of amorphous InGaZnO₄, semicore potentials raised In's by 10%, Ga's by 9% and Zn's by 4%. No value here is corrected for that. In five defects' cells with the usual potentials, a cutoff of 600 eV or four k-points moved an element's in r²SCAN by under 1% on average. No larger cell was tried, and no second code has repeated a film.", "lab_check": "Against seven measured couplings of Zn, Ga and O in crystalline oxides and hydroxides, r²SCAN's median miss was 20%, which misses our bar of 15%, LAK's 20% and HSE06's 18%. r²SCAN's were 20 to 26% too small at three Ga, 43% at the one Zn, and up to 17% too large at three O. With semicore potentials, which we tried afterwards, its median miss was 18%. We found none at In or H, or in a film.", "series": "Quadrupole couplings: pairs of H in oxygen vacancies in amorphous In–Ga oxide (In:Ga = 1:5)", "cell": {"name": "cell 6, site 101", "atoms_with_no_defect": "In12 Ga60 O108", "side_Å": 13.13, "film's_density_g/cm³": 5.5}, "charge": "+2", "hydrogen_is": "one H on metal and a hydroxyl", "metals_about_the_vacant_site_in_the_perfect_film": "InGa2", "atoms_within_4_Å_of_the_defect_or_described_below,_by_their_numbers_in_this_cell,_xyz_in_Å": "the vacant site: 0.17 0.13 -0.47; H 179: 0.00 0.00 0.00; H 180: -1.19 1.69 1.20; O 121: -0.42 1.84 1.84; O 75: -2.27 1.45 0.03; Ga 34: 0.84 0.56 1.27; Ga 24: 0.30 -1.61 -0.87; O 108: 1.71 -0.80 -1.68; Ga 37: -0.20 3.68 2.25; In 9: 0.74 0.90 -2.83; Ga 55: -2.89 3.35 0.10; O 92: -1.59 4.35 1.24; O 132: 0.68 -2.57 0.60; O 157: -3.78 2.55 1.68; O 86: 1.27 -0.67 2.52; O 91: 0.96 2.70 -1.54; O 136: 2.31 1.63 0.83; Ga 67: -3.98 0.77 0.87; O 142: -1.22 -2.34 -1.41; Ga 71: -2.40 1.31 -1.86; O 145: -1.02 1.98 -2.82; O 130: -1.72 -1.46 2.35; Ga 22: -0.78 -2.91 1.69; O 162: 0.09 -0.87 -3.86; O 144: -2.58 -0.36 -2.68; Ga 58: 1.96 3.24 -0.13; O 107: 1.44 4.15 1.44; Ga 26: 3.36 -1.54 -1.16; O 128: 3.40 -1.34 0.67; Ga 41: -2.99 -1.69 -1.46; O 85: -1.93 4.35 -1.32; O 152: -0.22 4.02 4.04; O 73: -3.69 -0.98 0.04; In 5: 2.29 -2.51 2.06; O 137: -3.81 2.45 -1.69; O 177: -4.45 -0.30 2.36", "nuclei": [{"nucleus": "²H of atom 179", "is": "an H on metal", "neighbours_(and_how_many_O_each_metal_has)": "Ga at 1.62 Å (3 O), Ga at 1.86 Å (3 O); nearest O at 2.53 and 2.63 Å", "C_Q_MHz": {"r²SCAN": 0.075, "LAK": 0.078, "HSE06": 0.078}, "η": {"r²SCAN": 0.25, "LAK": 0.25, "HSE06": 0.26}}, {"nucleus": "²H of atom 180", "is": "a hydroxyl's H", "neighbours_(and_how_many_O_each_metal_has)": "nearest O at 1.013 and 1.61 Å; its O has Ga at 1.88 Å (3 O), Ga at 1.90 Å (4 O)", "C_Q_MHz": {"r²SCAN": 0.166, "LAK": 0.163, "HSE06": 0.166}, "η": {"r²SCAN": 0.16, "LAK": 0.17, "HSE06": 0.16}}, {"nucleus": "¹⁷O of atom 121", "is": "a hydroxyl's O", "neighbours_(and_how_many_O_each_metal_has)": "Ga at 1.88 Å (3 O), Ga at 1.90 Å (4 O); H at 1.013 Å", "from_the_defect_Å": 1.01, "in_the_perfect_film": "Ga at 1.78 Å (4 O), Ga at 1.78 Å (4 O)", "moved_from_there_Å": 0.34, "in_the_perfect_film_in_r²SCAN": {"C_Q_MHz": -5.76, "η": 0.6}, "C_Q_MHz": {"r²SCAN": 6.38, "LAK": 6.14, "HSE06": 6.55}, "η": {"r²SCAN": 0.31, "LAK": 0.41, "HSE06": 0.29}}, {"nucleus": "⁷¹Ga of atom 34", "is": "the nearest metal to an H on metal", "neighbours": "O at 1.81, 1.87 and 1.88 Å; H at 1.62 Å; nearest metal Ga at 3.09 Å", "from_the_defect_Å": 1.62, "in_the_perfect_film": "O at 1.78, 1.85, 1.87 and 1.95 Å; nearest metal Ga at 3.17 Å", "moved_from_there_Å": 0.16, "in_the_perfect_film_in_r²SCAN": {"C_Q_MHz": 21.2, "η": 0.82}, "C_Q_MHz": {"r²SCAN": 14.5, "LAK": 14.5, "HSE06": 14.7}, "η": {"r²SCAN": 0.87, "LAK": 0.88, "HSE06": 0.89}}], "other_atoms_within_4_Å": {"columns": "the atom (and its neighbours), its distance from the defect in Å, C_Q in MHz in the perfect film in r²SCAN, the same here in r²SCAN, LAK and HSE06, and η here in r²SCAN", "rows": ["O 75 (Ga3) 1.62 4.82 2.71 2.60 2.73 0.32", "Ga 24 (3 O and 1 H, was 4 O) 1.79 -16.9 43.9 43.9 45.9 0.41", "O 108 (InGa2) 2.17 4.48 6.55 6.17 6.75 0.29", "Ga 37 (4 O) 2.46 -17.2 -15.8 -15.9 -16.4 0.93", "In 9 (5 O, was 6 O) 2.55 -155 310 307 325 0.92", "Ga 55 (6 O, was 5 O) 2.62 14.6 14.3 14.5 14.8 0.63", "O 92 (Ga3) 2.70 5.63 5.85 5.51 6.05 0.28", "O 132 (InGa2) 2.72 4.32 4.42 4.12 4.60 0.64", "O 157 (Ga3) 2.77 5.38 5.62 5.25 5.83 0.64", "O 86 (In2Ga) 2.90 4.80 4.82 4.48 5.05 0.92", "O 91 (InGa2) 2.90 5.20 5.38 5.03 5.61 0.41", "O 136 (Ga3) 2.93 5.46 5.91 5.55 6.05 0.22", "Ga 67 (5 O) 2.95 -11.4 -5.2 -5.1 -5.5 0.44", "O 142 (Ga3) 2.98 4.44 -4.90 -4.66 -5.04 0.96", "Ga 71 (4 O) 3.16 -19.9 -19.6 -19.5 -20.4 0.38", "O 145 (InGa2) 3.22 4.64 4.98 4.66 5.17 0.13", "O 130 (InGa2) 3.26 4.28 4.13 3.87 4.26 0.90", "Ga 22 (4 O) 3.46 -15.5 -14.1 -14.1 -14.8 0.87", "O 162 (In2Ga) 3.54 6.09 6.06 5.67 6.28 0.26", "O 144 (Ga3) 3.56 5.48 5.48 5.20 5.64 0.46", "Ga 58 (4 O) 3.61 22.5 24.9 24.8 25.7 0.36", "O 107 (Ga3) 3.62 6.08 6.14 5.78 6.31 0.24", "Ga 26 (4 O) 3.67 5.3 -11.1 -11.1 -11.7 0.90", "O 128 (InGa2) 3.72 5.45 5.40 5.07 5.58 0.32", "Ga 41 (4 O) 3.73 24.7 24.7 25.0 25.5 0.23", "O 85 (Ga3) 3.74 5.53 5.68 5.44 5.83 0.56", "O 152 (InGa2) 3.79 5.14 4.97 4.58 5.16 0.71", "O 73 (InGa2) 3.82 4.76 5.15 4.75 5.37 0.48", "In 5 (6 O) 3.98 -179 195 194 204 0.76", "O 137 (Ga3, was Ga2) 3.98 5.05 5.67 5.40 5.85 0.13", "O 177 (InGa2) 3.99 5.24 5.23 4.81 5.45 0.33"]}, "run_times": ["r²SCAN ground state, with core levels and field gradients, in VASP, 2 runs (180 to 181 atoms): 723 to 748 s each on 16 vCPUs (AMD EPYC, Intel Xeon).", "LAK ground state, with core levels and field gradients, in VASP (181 atoms): 719 s on 16 vCPUs (Intel Xeon).", "HSE06 ground state, with core levels and field gradients, in VASP (181 atoms): 2,899 s on 16 vCPUs (AMD EPYC)."]}